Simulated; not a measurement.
{"step": "C2H5* → CH3CH* + H*", "face": "NiSi(010)", "about": "Part of a network of reactions for the thermal atomic layer deposition of NiSi on itself. The slab was cut from the crystal at rev-vdW-DF2's lattice (a = 5.156, b = 3.364, c = 5.600 Å), and is 6.7 Å thick, with its lowest 40% of atoms held and Ni and Si outermost. In rev-vdW-DF2 its surface energy is 16% above that of the lowest face that was tried, (111), at chemical potentials midway between those of the film's equilibria with its two neighbouring solids. In rev-vdW-DF2's tests of this slab with Cl, CO and an adatom, a finer k-mesh than the energies' moved an energy of adsorption by up to 0.01 eV (0.9%), a wider cell (where the site was the same) by 0.05 eV (3.9%), and more held layers by 0.03 eV (2.3%), where the percentages are of those energies' mean size. Large adsorbates in the wide cell also shift the top atoms sideways, by up to 0.5 Å, which those tests don't cover. ", "method": "Plane-wave PAW DFT in our DFT code. rev-vdW-DF2 made the structures and vibrations, from starts that learned potentials proposed, and r²SCAN+rVV10, optB88-vdW and RPBE are single points on those structures. optB88-vdW is close kin to rev-vdW-DF2, so their agreement shows little, and RPBE has no dispersion, so it binds large fragments too weakly. A star marks what is adsorbed. Each fragment is alone in its cell on a clean face, where a film that grows is crowded and rough. Energies are electronic, with no zero-point energy unless they say so. The slab is Ni40Si40, with its lowest 32 atoms held, in a cell of 1.16 nm² by 22.5 Å, with a dipole correction. Its k-mesh is 2×2 shifted for structures and 3×3 shifted for energies, which are extrapolated from a Gaussian smearing of 0.2 eV. Each energy had a search for lower electronic states. rev-vdW-DF2's also tested for a magnet, and the other methods have spin only where it found one. Wavenumbers are with the slab held still, so by the reduced mass the stretch of a bond to one of its atoms is too low, by up to about half where that atom is much the lighter. Reactants and products are each at their lowest found, and apart, from runs that aren't among those timed here. Atoms count as bonded within 1.22 times the sum of their covalent radii plus 0.1 Å, and hollows of different stacking aren't told apart.", "search": "The learned potential PET-MAD began 18 scans and 40 guesses with the bonds half made, and refined the lowest, which it also tried at 24 other places. Another learned potential climbed from 32 copies of the lowest tops. DFT tried 3 of the lowest paths, and a lower one may exist. Moves between sites and conformers are taken to be faster than the step. One calculator jumped between all these structures, which is the likely cause of any warning on its trajectory's energy.", "known_errors": ["Against 15 barriers of small molecules on Ru, Rh, Ir and NiAl, derived from measurements (three are those of functionals that match molecular beams, one of them RPBE), the mean absolute error was 0.41 eV (46% of the mean size) in rev-vdW-DF2, 0.50 (55%) in r²SCAN+rVV10, 0.35 (39%) in optB88-vdW and 0.16 (18%) in RPBE. On average rev-vdW-DF2 put the 7 from the gas 0.56 eV (77%) too low, the 5 splittings on the surface 0.29 eV (31%) too low and the 3 recombinations 0.28 eV (22%) too high. In rev-vdW-DF2, 29 differences between them of over 0.2 eV (0.87 on average) were 58% off, and 86% had the right sign. So rev-vdW-DF2 missed our pass mark (0.2 eV and 25%, with differences under 50% off and 85% right in sign). RPBE met it. Trends between faces are barely tested. No measured case had a halogen, a precursor or a large ligand, or was on Mo or a silicide.", "A random 162 steps were searched again on PET-MAD alone, about three times as hard and from another seed. In rev-vdW-DF2 its top was over 0.1 eV lower (about 14% of a typical barrier) in 24, and that much higher in 11. Only 10 of the lower ones were converged saddles that lead to the products, and those were at most 0.5 eV lower.", "As a test of the program alone, VASP made r²SCAN+rVV10 single points on the same structures for 1099 steps of smaller fragments without spin. Its barriers differed from our DFT code's by a mean 0.004 eV (0.6% of their mean size), and by at most 0.03."], "outcome": "The top is a saddle that was converged on DFT's forces, with a negative curvature along its mode. DFT relaxations from its two sides gave the structures before and after it. Those could stop at 0.05 eV/Å, so either may be a shelf and no true minimum.", "top_above_the_reactants_eV": {"rev-vdW-DF2": 1.3, "r²SCAN+rVV10": 1.37, "optB88-vdW": 1.3, "RPBE": 1.37, "range": "0.07 eV, 5% of their mean size (0.07 eV without RPBE)"}, "reaction_energy_eV": {"rev-vdW-DF2": -0.06, "r²SCAN+rVV10": -0.16, "optB88-vdW": -0.05, "RPBE": 0.07, "range": "0.23 eV, of values near zero (0.11 eV without RPBE)", "signs": "differ, but only by RPBE's"}, "rates": {"about": "By transition-state theory, at kT/h over the highest in free energy of the top and the two sides, with no tunnelling, diffusion or count of equivalent paths. Where two fragments meet, a constant is per site, and is to be multiplied by both coverages. The adsorbate's atoms vibrate harmonically on a rigid slab, with imaginary modes and those under 50 cm⁻¹ raised to that, which understates the entropy of what is loosely bound.", "°C": [200, 300, 400], "forward": {"rev-vdW-DF2_zero_point_change_to_the_top_eV": -0.18, "rev-vdW-DF2_prefactor_over_the_top_at_300_°C_per_s": "6.7e+12", "log10_rate_constant_per_s": {"rev-vdW-DF2": [0.7, 2.9, 4.5], "r²SCAN+rVV10": [0.0, 2.3, 4.0], "optB88-vdW": [0.7, 2.9, 4.4], "RPBE": [0.0, 2.3, 3.9], "range": [0.7, 0.6, 0.6], "range_without_RPBE": [0.7, 0.6, 0.5]}}, "backward": {"rev-vdW-DF2_zero_point_change_to_the_top_eV": -0.06, "rev-vdW-DF2_prefactor_over_the_top_at_300_°C_per_s": "2.9e+13", "log10_rate_constant_per_s": {"rev-vdW-DF2": [-0.5, 2.0, 3.8], "r²SCAN+rVV10": [-2.3, 0.5, 2.5], "optB88-vdW": [-0.4, 2.1, 3.8], "RPBE": [0.1, 2.5, 4.2], "range": [2.4, 2.0, 1.7], "range_without_RPBE": [1.9, 1.6, 1.3]}}}, "in_rev-vdW-DF2": {"apart": {"C2H5*": "C to 1 Si", "CH3CH*": "C to 2 Si", "H*": "H to 1 Si"}, "along_the_path": {"before": {"eV_against_the_top_on_the_structures_mesh": -1.31, "parting_C1–H3_Å": 1.1, "bonded": "C to 1 Si"}, "top": {"eV_against_the_top_on_the_structures_mesh": 0.0, "parting_C1–H3_Å": 1.87, "bonded": "C to 1 Si; H to 1 Si"}, "after": {"eV_against_the_top_on_the_structures_mesh": -0.85, "parting_C1–H3_Å": 2.69, "bonded": "C to 2 Si; H to 1 Si"}}, "at_the_top": {"bonds_to_the_slab_Å": {"C1–Si(s)": [1.85], "H3–Si(s)": [1.56]}, "own_bonds_Å": {"C1–H2": 1.1, "C1–C4": 1.5, "C4–H5": 1.1, "C4–H6": 1.11, "C4–H7": 1.1}, "bader_charge_e": -1.14, "bader_charges_e": {"C1": -0.76, "H2": 0.04, "H3": -0.51, "C4": 0.03, "H5": 0.02, "H6": 0.03, "H7": 0.02}, "work_function_eV": {"clean": 5.01, "with_it": 4.59}, "largest_move_of_a_slab_atom_Å": 0.14, "wavenumbers_cm-1": "765i 68 93 162 249 293 533 587 770 911 959 1056 1212 1333 1407 1417 1768 2897 2956 2973 2995", "structure_Å": "C1 0.00 0.00 1.70; H2 -1.02 0.35 1.90; H3 -0.57 -1.75 1.38; C4 0.80 -0.40 2.89; H5 0.24 -1.05 3.57; H6 1.07 0.51 3.47; H7 1.74 -0.89 2.61; Si(s) 0.76 0.52 0.09; Si(s) -1.33 -1.96 0.04"}}, "run_times": ["a search for a fragment's poses with the learned potential PET-MAD (87 atoms): 153 s on 16 vCPUs (AMD EPYC).", "a search for a step's saddles with the learned potential PET-MAD (87 atoms): 822 s on 16 vCPUs (Intel Xeon).", "rev-vdW-DF2 search for a saddle and its ends in our DFT code, with the learned potential PET-MAD choosing the steps (87 atoms): 2,049 s on 16 vCPUs (Intel Xeon).", "rev-vdW-DF2 relaxation of a slab in our DFT code (80 atoms): 40 s on 16 vCPUs (Intel Xeon).", "rev-vdW-DF2 single point on a slab in our DFT code, with a search for lower electronic states, 3 runs (80 to 87 atoms): 25 to 747 s each on 16 vCPUs (AMD EPYC, Intel Xeon).", "r²SCAN+rVV10 single point on a slab in our DFT code, with a search for lower electronic states, 2 runs (80 to 87 atoms): 243 to 274 s each on 16 vCPUs (Intel Xeon).", "optB88-vdW single point on a slab in our DFT code, with a search for lower electronic states, 2 runs (80 to 87 atoms): 48 to 64 s each on 16 vCPUs (AMD EPYC, Intel Xeon).", "RPBE single point on a slab in our DFT code, with a search for lower electronic states, 2 runs (80 to 87 atoms): 28 to 60 s each on 16 vCPUs (AMD EPYC).", "searches for saddles and their ends with a learned potential, and not DFT (87 atoms): 23 s on one shared H100.", "rev-vdW-DF2 force constants of an adsorbate by finite differences in our DFT code, 2 runs (87 atoms): 514 to 607 s each on 16 vCPUs (AMD EPYC, Intel Xeon)."]}